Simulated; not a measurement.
{"formula": "ZnGa2O4", "space_group": "Fd-3m", "property": "point defect", "of": {"defect": "Li on Zn's site"}, "method": {"name": "DD-RSH-CAM supercell at one k-point, with the atoms held where r²SCAN left them after a search in PBEsol, and corrected for its size", "program": "VASP 6.6.1, with our DFT code for the band gap and the permittivities, and pydefect 0.10.1 for the correction", "known_error": "Four deep acceptors' levels were 0.4 to 1.2 eV deeper than measured."}, "notes": ["Charges from +1 to −1 were calculated, in a supercell of 84 atoms whose images lie 10.2 Å apart. There, at one mean-value k-point, away from Γ, VASP relaxed seven defect structures with PBEsol, and then, with r²SCAN, the best at each charge that the defect held. A relaxation stops, often at its first step in the second functional, once it is predicted to gain under 4 meV more in the first or 8 meV in the second, and that gain is counted. One that runs out of steps may have up to 50 meV left. The size correction (after Kumagai and Oba) uses a static permittivity of 10.5.", "This Li has no valence electron left to give once the defect's charge is −1, so at +1 the further holes are on the host's atoms, some of which may have formed a new bond. Only the nearest neighbours are listed, so longer bonds may be left out.", "The remaining notes are on the crystal's structure and ground state.", "The gap in r²SCAN is typically 20 to 30% too narrow, by our tests."], "caution": "Some of these results are doubtful; see the notes after them.", "structure": {"origin_choice": 2, "cell": {"a": 8.328}, "sites": [["Zn", "8a", 0.125, 0.125, 0.125], ["Ga", "16d", 0.5, 0.5, 0.5], ["O", "32e", 0.2616, 0.2616, 0.2616]], "relaxed_in": "r²SCAN", "starting_structure": "a calculated one from the Materials Project"}, "values": {"host_band_gap_eV": 5.84, "stable_charges": [1, 0, -1], "transition_levels": [{"charges": "+1/0", "above_valence_band_eV": 1.51, "below_conduction_band_eV": 4.34}, {"charges": "0/-1", "above_valence_band_eV": 1.79, "below_conduction_band_eV": 4.05}]}, "ground_state": {"method": "r²SCAN", "program": "our DFT code", "energy_above_hull_meV_per_atom": 0, "magnetic_order": "none"}, "notes_on_the_results": {"notes": ["VASP then ran DD-RSH-CAM on three of the defect's structures and on the perfect cell, with the atoms held. Those are the states that were stable in r²SCAN or might become so, and the hybrid hasn't tested any other charge. The valence-band top is the perfect cell's highest level, moved by r²SCAN's step from its k-point to the true top, and the gap of 5.8 eV is DD-RSH-CAM's by our DFT code. DD-RSH-CAM's share of exact exchange falls from 100% at short range to 26% at long range, which is the inverse of the crystal's electronic permittivity, and is half way between at 0.3 Å.", "As the Fermi level rises through the gap, the defect's charge goes from +1 to 0, then −1. (+1/0) lies 1.51 eV above the valence-band top and 4.34 eV below the conduction-band bottom. (0/−1) lies 1.79 eV above the valence-band top and 4.05 eV below the conduction-band bottom.", "Counting from the valence-band top, the study from r²SCAN's energies, in HSE06's gap of 4.4 eV, has (+1/0) unsettled at 0.07 eV; (0/−1) at 0.92 eV. That puts (0/−1) 3.48 eV below HSE06's conduction-band bottom. That study's energy at a charge of 0 isn't plain r²SCAN's, whose self-interaction tends to spread a carrier. The trapped hole's energy is taken from its orbital, as calculated in the same structure without that carrier.", "At a charge of −1, it has 4 O at 1.98 Å, where Zn had 4 O at 1.97 Å. At a charge of 0, with one unpaired electron and 74% of the atoms' spin on one O, it has 3 O at 1.91 Å, where Zn had 4 O at 1.97 Å, and lies 0.3 Å off the site. At a charge of +1, it has 4 O at 1.91 to 2.02 Å, where Zn had 4 O at 1.97 Å, and 2 O atoms have moved 0.8 Å off their sites.", "At a charge of +1, DD-RSH-CAM leaves a force of 1.3 eV/Å, net of any in the perfect cell, on an atom, so that state might gain up to some tenths of an eV by relaxing. With self-interaction taken out, the study in r²SCAN traps a hole 0.92 eV from the valence-band top, at a charge of 0. Methods can differ by half an eV or more on such a carrier, even on one structure.", "In the study in r²SCAN, the last hole at a charge of +1 is bound hardly more deeply, if at all, than one that traps itself in the perfect crystal, which gains perhaps 0.20 eV with its self-interaction avoided. So it may belong or pass to the host, and that charge may not be stable. In our tests on nine oxides of Zn, Cd or main-group metals, DD-RSH-CAM's gap was always wider than the measured one, by 0.7 eV on average. So this gap may be too wide, and levels may lie nearer one edge or both than is given.", "The remaining notes are on the crystal's structure and ground state.", "Learned potentials relaxed some other structures of this formula and put them higher, and DFT didn't calculate them, so one may still be lower."]}, "run_times": {"this_property": ["Our DFT code, r²SCAN DFPT permittivity and Born charges with their ground state (14 atoms, 4×4×4 k-mesh, 4×4×4 k-mesh for the density and further k-points of its own for the field's response): 36 s on 4 vCPUs (AMD EPYC 7R43).", "Our DFT code, RPA@r²SCAN dielectric matrix at one q-point with its ground state (14 atoms, 4 k-points, 1,296 empty bands, 150 eV screening cutoff): 13 s on 16 vCPUs (AMD EPYC).", "Our DFT code, DD-RSH-CAM single point (14 atoms, 4×4×4 k-mesh): 22 s on 16 vCPUs (AMD EPYC).", "Our DFT code, DD-RSH-CAM's screened stand-in single point with band energies (14 atoms, 4×4×4 k-mesh, bands at 1 k-point): 24 s on 16 vCPUs (AMD EPYC).", "Our DFT code, r²SCAN single point (14 atoms, 4×4×4 k-mesh): 5 s on 4 vCPUs (Intel Xeon Platinum 8259CL).", "Our DFT code, HSE06 single point with band energies (14 atoms, 4×4×4 k-mesh, bands at 1 k-point): 22 s on 16 vCPUs (AMD EPYC).", "Our DFT code, r²SCAN single point with band energies (14 atoms, 5×5×5 k-mesh, bands at 4 k-points): 6 s on 4 vCPUs (AMD EPYC).", "Our DFT code, r²SCAN DFPT Γ-point phonons, permittivity and Born charges with their ground state (14 atoms, 4×4×4 k-mesh, 4×4×4 k-mesh for the density and further k-points of its own for the field's response): 13 s on 16 vCPUs (AMD EPYC).", "pydefect, finite-size charge corrections, 11 runs: 2 to 3 s each on 4 vCPUs, summing to 24 s.", "Its runs, timed or not, include those on the perfect crystal, and the semilocal search for the defect's structures."]}}